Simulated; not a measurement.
{"formula": "CeB6", "space_group": "Pm-3m", "property": "the elastic constants, and the bulk, shear and Young's moduli", "method": {"name": "small strains, starting from the crystal as relaxed in AM05", "program": "VASP 6.6.1", "run_in": "AM05", "as_run": ["VASP strained the relaxed crystal, in AM05."], "in_general": "The cell is strained slightly along each independent direction, its atoms are relaxed, and the elastic constants are read from the stresses, in the ground state's own method and magnetic order. The moduli are Hill's means for a dense polycrystal at 0 K. They say how a perfect crystal gives at first, and nothing of when it yields or breaks. Our DFT code, VASP or ABINIT gives the forces and stresses, and our own scripts fit the constants to them. Outside our DFT code they also relax the atoms, and they correct VASP's stress for its cutoff."}, "notes": ["VASP strained the relaxed crystal, in AM05."], "caution": "Some of these results are doubtful; see the notes after them.", "values": {"bulk_modulus_in_GPa": 179, "shear_modulus_in_GPa": 121, "Young's_modulus_in_GPa": 296}, "structure": {"cell": {"a": 4.087}, "sites": [["Ce", "1a", 0, 0, 0], ["B", "6f", 0.1983, 0.5, 0.5]], "relaxed_in": "AM05", "starting_structure": "a measured one from the Crystallography Open Database"}, "notes_on_the_results": {"notes": ["Elastic constants in GPa (atoms relaxed under strains of about 2%): C₁₁ = 503, C₁₂ = 16.1, C₄₄ = 72.7.", "A polycrystal, by Hill's mean: bulk modulus 179 GPa, shear modulus 121 GPa, Young's modulus 296 GPa, Poisson's ratio 0.22. The crystal is so anisotropic that the mean is only a rough guide, since Reuss's and Voigt's bounds put the shear modulus between 101 and 141 GPa."]}, "run_times": {"this_calculation": ["The learned potential PET-OMat, finite-difference Hessian to precondition DFT's relaxation, 3 runs (7 atoms): 8 to 10 s each on 4 vCPUs (AMD EPYC), summing to 27 s.", "VASP, AM05 relaxation in a fixed cell for the elastic constants, 3 runs (7 atoms, 17×17×17 k-mesh, spin-polarised): from 88 s (2 steps) to 13 min (3 steps) on 16 vCPUs (AMD EPYC), summing to 22 min.", "Together these used 5.8 vCPU-hours."]}}